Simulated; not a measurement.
{"formula": "UO3", "space_group": "P2_1/m", "property": "relaxed structure and ground state", "method": {"name": "r²SCAN+D4", "program": "dft", "in_general": "The crystal is relaxed with density functional theory in a plane-wave PAW code, using r²SCAN+D4, with spin. That is r²SCAN, a meta-GGA functional, with the D4 correction for dispersion forces. DFT starts from a learned potential's guess (PET-MAD or PET-OMat) where that lies near the starting structure, and from the starting structure too where the guess goes far. A few collinear magnetic orders are tried wherever a moment survives, and the relaxation keeps the starting symmetry unless such an order lowers it. All this is at 0 K, for perfectly ordered crystals, without zero-point energy, spin–orbit coupling or a Hubbard U. D4 adds an attraction between pairs of atoms, whose strength goes by their elements, their numbers of neighbours and their estimated charges, and a term for triples. For many elements the pairs' strength can change abruptly with the number of neighbours, which put steps of up to 40 meV per atom in the energies of their measured crystals as we scaled the cells. Such steps turned up with Be, Na, Mg, K, Ca, Cr, Mn, Fe, Co, Ni, Rb, Sr, Tc, Ru, Pd, In, Sn, Cs, Ba, Eu, Re, Os, Tl and Pb, though seldom with some of them. Smaller ones, of up to about 7 meV per atom, also turned up with some of the other elements, most often Mo and W."}, "notes": ["Uranium has no stable isotope, so this crystal is radioactive."], "values": {"volume_Å3_per_atom": 15.23, "density_g_per_cm3": 7.8, "formation_energy_eV_per_atom": -3.182, "band_gap_eV": 1.72, "least_direct_gap_eV": 1.72, "magnetic_order": "none"}, "structure": {"cell": {"a": 4.086, "b": 14.147, "c": 10.562, "beta": 93.94}, "sites": [["U", "2a", 0, 0, 0], ["U", "2e", 0.0765, 0.25, 0.313], ["U", "2e", 0.1998, 0.25, 0.8046], ["U", "4f", 0.4324, 0.5201, 0.6936], ["O", "2d", 0.5, 0, 0.5], ["O", "2e", 0.0472, 0.25, 0.1452], ["O", "2e", 0.1172, 0.25, 0.48], ["O", "2e", 0.528, 0.25, 0.9227], ["O", "2e", 0.8366, 0.25, 0.7026], ["O", "4f", 0.0051, 0.6156, 0.0743], ["O", "4f", 0.0616, 0.0509, 0.2669], ["O", "4f", 0.366, 0.1149, 0.7118], ["O", "4f", 0.4251, 0.6608, 0.6745], ["O", "4f", 0.4709, 0.5297, 0.8932]], "relaxed_in": "r²SCAN+D4", "starting_structure": "a calculated one from the Materials Project", "before_relaxation": {"space_group": "P2_1", "cell": {"a": 4.075, "b": 14.51, "c": 10.486, "beta": 97.48}, "sites": [["U", "2a", 0.0026, 0, 0.0014], ["U", "2a", 0.1602, 0.2358, 0.343], ["U", "2a", 0.2017, 0.252, 0.8015], ["U", "2a", 0.3447, 0.516, 0.6656], ["U", "2a", 0.3854, 0.9759, 0.6992], ["O", "2a", 0.0043, 0.3843, 0.9243], ["O", "2a", 0.0177, 0.1187, 0.939], ["O", "2a", 0.0927, 0.455, 0.2278], ["O", "2a", 0.0971, 0.2404, 0.1706], ["O", "2a", 0.1527, 0.0534, 0.3279], ["O", "2a", 0.1982, 0.7441, 0.2976], ["O", "2a", 0.2248, 0.2359, 0.516], ["O", "2a", 0.2964, 0.496, 0.472], ["O", "2a", 0.3094, 0.3791, 0.7009], ["O", "2a", 0.3385, 0.6628, 0.6505], ["O", "2a", 0.3519, 0.1046, 0.7177], ["O", "2a", 0.3561, 0.8448, 0.6577], ["O", "2a", 0.4229, 0.5304, 0.8604], ["O", "2a", 0.4525, 0.7546, 0.0733], ["O", "2a", 0.4613, 0.9755, 0.9102]]}}, "notes_on_the_results": {"notes": ["Relaxed UO₃: space group P2_1/m, 40 atoms in the primitive cell, 15.23 Å³ per atom, 7.80 g/cm³", "The crystal began in space group P2_1 with 40 atoms in the primitive cell, and ended within 0.03 Å of this higher symmetry.", "Neighbours: U1 and U2 have 8 O (2 at 1.76 to 1.81, 4 at 2.33 to 2.42 and 2 at 2.86 to 2.90 Å, the nearest two 178 to 180° apart). U3 has 6 O (2 at 1.77, 2 at 2.27 and 2 at 2.47 Å, the nearest two 173° apart) [1 more O at 2.88 Å]. U4 has 6 O at 1.94 to 2.13 Å [UO₆ octahedron, angles 78 to 114°]. O1 has 2 U at 2.10 Å (180° apart). O2, O3, O4 and O5 have 1 U at 1.76 to 1.77 Å. O6 and O8 have 2 U (1 at 1.81 to 1.94 and 1 at 2.27 to 2.47 Å) (157 to 158° apart). O7 has 4 U (2 at 2.13, 1 at 2.86 and 1 at 2.90 Å, the nearest two 147° apart). O9 has 3 U (1 at 2.00, 1 at 2.39 and 1 at 2.42 Å). O10 has 3 U (1 at 2.11, 1 at 2.33 and 1 at 2.41 Å). The shortest U–U distance is 3.80 Å.", "DFT ends in this structure both from the starting structure and from a learned potential's guess.", "Formation energy: −3.182 eV per atom, from α-U (space group Cmcm) and O₂ molecules.", "Magnetism: no moments survive from a start with parallel spins.", "Band gap (r²SCAN+D4): 1.72 eV, direct, at Γ. The conduction bands are as low at the zone-boundary point k = (0, 0, 0.5), to within 0.01 eV. Spin–orbit coupling, which is left out, may narrow this gap, as it does those of UO₃'s forms by 0.4 to 1.0 eV (Wei et al., 2025). Here k is in the reciprocal axes of the conventional cell."]}, "run_times": {"this_calculation": ["The learned potential PET-OMat, first guess at the structure, which DFT may not use (40 atoms): 12 s on 4 vCPUs (Intel Xeon).", "r²SCAN+D4 single point, 2 runs (40 atoms, 20 k-points, spin-polarised): 79 to 93 s each on 16 vCPUs (AMD EPYC).", "r²SCAN+D4 relaxation, 4 runs (40 atoms): from 1.8 min (72 k-points, 2 steps) to 7.7 min (12 k-points, 13 steps) on 16 vCPUs, summing to 19 min.", "r²SCAN+D4 single point with band energies, 2 runs (40 atoms, 20 k-points): 41 s (bands at 10 k-points) and 98 s (bands at 44 k-points) on 16 vCPUs (AMD EPYC).", "Together these used 6.5 vCPU-hours."]}}